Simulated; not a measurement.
{"formula": "C14H12F2N2O3", "space_group": "P-1", "property": "relaxed structure and formation energy", "method": {"name": "r²SCAN+rVV10", "program": "dft", "known_error": "On molecular and organic crystals with hydrogen in our tests, none with a Hubbard U, it put 14 formation energies 0.1 eV per atom below their measured enthalpies, and made volumes 5% too small, on average. Its competing phases and elements may have used any of our builds. Put on one zero, their energies agreed within 0.13 meV per atom in nine of ten, but about one magnetic run in fifty ended in another state."}, "notes": ["The hull is built from a list of measured and predicted phases of these elements, in the same method. Most of those were relaxed by a learned potential and then loosely by DFT, which in a few left the potential's cell as it was.", "The formation energy leaves out zero-point energy, which matters with so much hydrogen, and in our tests those of compounds rich in N–H bonds lay 0.06 to 0.19 eV per atom below their measured enthalpies.", "The cohesive energy is relative to free atoms, and not to free molecules.", "An organic compound can lie far above the hull and still keep, since its bonds change only over high barriers.", "The groups are judged by their atoms' distances, and leave out bonds to metals.", "A label such as C1 counts that element's sites, in the structure's order.", "The formation energy is relative to graphite, H₂ molecules, O₂ molecules, N₂ molecules and F₂ molecules.", "Our list of phases has no other structure of this formula, so none was compared.", "In a crystal of molecules, the gap in r²SCAN+rVV10 was typically 35 to 45% narrower than by G₀W₀ in our tests."], "structure": {"cell": {"a": 6.542, "b": 9.35, "c": 11.635, "alpha": 66.03, "beta": 84.68, "gamma": 76.06}, "sites": [["C", "2i", 0.0143, 0.1773, 0.1053], ["C", "2i", 0.0548, 0.0846, 0.8032], ["C", "2i", 0.0738, 0.0186, 0.187], ["C", "2i", 0.1674, 0.7633, 0.9673], ["C", "2i", 0.2393, 0.0268, 0.8738], ["C", "2i", 0.2685, 0.2928, 0.4623], ["C", "2i", 0.2843, 0.4506, 0.7978], ["C", "2i", 0.2959, 0.8664, 0.9558], ["C", "2i", 0.3247, 0.2313, 0.3719], ["C", "2i", 0.3127, 0.8147, 0.5729], ["C", "2i", 0.3722, 0.7509, 0.4826], ["C", "2i", 0.4145, 0.3044, 0.5365], ["C", "2i", 0.4392, 0.3867, 0.7112], ["C", "2i", 0.4622, 0.8238, 0.6457], ["H", "2i", 0.0057, 0.2105, 0.7429], ["H", "2i", 0.0955, 0.5619, 0.1131], ["H", "2i", 0.2198, 0.9763, 0.2396], ["H", "2i", 0.1465, 0.8566, 0.5869], ["H", "2i", 0.177, 0.4115, 0.6253], ["H", "2i", 0.2026, 0.229, 0.3162], ["H", "2i", 0.2539, 0.5286, 0.9947], ["H", "2i", 0.2562, 0.7401, 0.4283], ["H", "2i", 0.3553, 0.5713, 0.1017], ["H", "2i", 0.3398, 0.1071, 0.8659], ["H", "2i", 0.4388, 0.8194, 1.0117], ["H", "2i", 0.4136, 0.873, 0.7162], ["O", "2i", 0.0924, 0.4698, 0.7804], ["O", "2i", 0.3697, 0.4712, 0.8803], ["O", "2i", 0.3699, 0.6493, 0.2723], ["N", "2i", 0.2191, 0.5956, 0.0507], ["N", "2i", 0.3353, 0.3707, 0.6235], ["F", "2i", 0.0622, 0.3454, 0.4827], ["F", "2i", 0.1383, 0.2793, 0.0924]], "relaxed_in": "r²SCAN+rVV10", "before_relaxation": {"source": "a measured one from the Crystallography Open Database", "space_group": "P-1", "cell": {"a": 6.712, "b": 9.6, "c": 11.7, "alpha": 68.35, "beta": 85.79, "gamma": 77.38}, "sites": [["C", "2i", 0.0179, 0.1758, 0.1045], ["C", "2i", 0.0585, 0.0709, 0.8045], ["C", "2i", 0.0722, 0.0263, 0.1834], ["C", "2i", 0.1604, 0.7694, 0.9631], ["C", "2i", 0.2388, 0.0173, 0.8682], ["C", "2i", 0.2671, 0.3, 0.4673], ["C", "2i", 0.2892, 0.4459, 0.8101], ["C", "2i", 0.2912, 0.8672, 0.9476], ["C", "2i", 0.3207, 0.2441, 0.3761], ["C", "2i", 0.3325, 0.798, 0.5682], ["C", "2i", 0.3878, 0.7399, 0.4759], ["C", "2i", 0.4073, 0.3105, 0.5434], ["C", "2i", 0.4328, 0.3824, 0.7243], ["C", "2i", 0.4774, 0.806, 0.6414], ["H", "2i", 0.0237, 0.173, 0.7528], ["H", "2i", 0.104, 0.585, 0.094], ["H", "2i", 0.1942, 0.9915, 0.2277], ["H", "2i", 0.195, 0.8322, 0.5809], ["H", "2i", 0.2022, 0.4065, 0.6308], ["H", "2i", 0.2217, 0.2401, 0.3265], ["H", "2i", 0.257, 0.554, 0.996], ["H", "2i", 0.2884, 0.7347, 0.4272], ["H", "2i", 0.313, 0.602, 0.092], ["H", "2i", 0.3277, 0.0829, 0.858], ["H", "2i", 0.4145, 0.8322, 0.9905], ["H", "2i", 0.4375, 0.8456, 0.703], ["O", "2i", 0.1028, 0.4651, 0.7933], ["O", "2i", 0.376, 0.4679, 0.8904], ["O", "2i", 0.3838, 0.6563, 0.2584], ["N", "2i", 0.2095, 0.6111, 0.0449], ["N", "2i", 0.3318, 0.3712, 0.6336], ["F", "2i", 0.0661, 0.3485, 0.4875], ["F", "2i", 0.1443, 0.271, 0.09]]}}, "values": {"formation_energy_eV_per_atom": -0.358, "energy_above_hull_meV_per_atom": 252, "cohesive_energy_eV_per_atom": 5.08, "band_gap_eV": 3.31, "gap_is_direct": true, "least_direct_gap_eV": 3.31, "density_g_per_cm3": 1.55, "volume_Å3_per_atom": 9.56, "magnetic_order": "none", "covalent_groups_of_non_metals_per_formula_unit": {"C6H7FN": 1, "C8H5FNO3": 1}, "dimensions_of_bonding": 0, "is_polar": false, "nearest_neighbours_Å": {"H–N": 1.02, "C–H": 1.08, "C–O": 1.22, "C–F": 1.35, "C–C": 1.38}, "neighbours": {"C1 and C6": "1 F at 1.35 Å and 2 C at 1.38 to 1.40 Å", "C2, C3, C5, C8, C9, C10, C11 and C14": "1 H at 1.08 Å and 2 C at 1.38 to 1.40 Å (C–C–C 118 to 121°)", "C4 and C12": "2 C at 1.39 to 1.40 Å and 1 N at 1.39 to 1.44 Å", "C7": "2 O at 1.25 Å (128° apart) and 1 C at 1.55 Å", "C13": "1 O at 1.22 Å, 1 N at 1.35 Å (O–C–N 127°) and 1 C at 1.55 Å", "H1, H3, H4, H6, H8, H10, H11 and H12": "1 C at 1.08 Å", "H2 and H7": "1 N at 1.05 Å, facing 1 O at 1.65 to 1.68 Å (N–H···O 158 to 171°)", "H5": "1 N at 1.02 Å, facing 1 O at 2.08 Å (N–H···O 111°)", "H9": "1 N at 1.04 Å, facing 1 O at 1.76 Å (N–H···O 153°)", "O1, O2 and O3": "1 C at 1.22 to 1.25 Å", "N1": "3 H (1 at 1.04 and 2 at 1.05 Å) and 1 C at 1.44 Å", "N2": "1 H at 1.02 Å and 2 C at 1.35 and 1.39 Å (C–N–C 129°)", "F1 and F2": "1 C at 1.35 Å"}, "lowest_mixture_of_other_formulas": [{"formula": "C", "share_of_atoms": 0.409}, {"formula": "NH4F", "space_group": "P-43m", "share_of_atoms": 0.182, "formation_energy_eV_per_atom": -0.962, "structure_is_from": "our own calculations"}, {"formula": "NH4HCO3", "space_group": "Pccn", "share_of_atoms": 0.151, "formation_energy_eV_per_atom": -0.965, "structure_is_from": "the Materials Project"}, {"formula": "H2O", "space_group": "R-3", "share_of_atoms": 0.136, "formation_energy_eV_per_atom": -1.067, "structure_is_from": "the Materials Project"}, {"formula": "NH4HF2", "space_group": "Pmna", "share_of_atoms": 0.121, "formation_energy_eV_per_atom": -1.183, "structure_is_from": "the Materials Project"}], "energy_above_that_mixture_meV_per_atom": 252}, "measured": ["Measured at 296 K: a = 6.712 Å, b = 9.600 Å, c = 11.700 Å, α = 68.35°, β = 85.79° and γ = 77.38° (Acta Crystallographica E, 2008; COD 2218034). The relaxed volume is 7.7% smaller. In the measured cell, the relaxed fractional coordinates put every atom but H within 0.21 Å of its measured place, and every H within 0.38 Å. A measured place of H is often rough, above all where it was found with X-rays, which hardly see H and put it too near the atom that it is bonded to."], "notes_on_the_results": {"notes": ["DFT reaches this structure both by itself and after a learned potential has taken the relaxation's first steps. No distortion of lower symmetry was looked for, except any that an order of spins or orbitals brings, so the crystal may be unstable against one.", "Its volume ends 8% smaller than in the measured structure from which it began. The calculation leaves out thermal and zero-point expansion.", "The strongest bonds, judged by their lengths, form separate C₈H₅O₃NF and C₆H₇NF groups, and the shortest contact between those is H–O at 1.65 Å. Between atoms other than H it is O–N at 2.69 Å.", "The NH₄F in the mixture lies 11 meV per atom below a measured form, which is in space group P6_3mc (COD 2107259).", "No moments survive from a start with parallel spins.", "The band gap is direct, at the zone-boundary point k = (0, 0.5, 0.5). The conduction bands are as low at a point near k = (0.33, 0.44, 0.56), to within 0.01 eV. Here k is in the reciprocal axes of the conventional cell."]}, "run_times": {"relaxation_and_ground_state": ["The learned potential PET-MAD, first guess at the structure, which DFT may not use (66 atoms): 47 s on 4 vCPUs (AMD EPYC).", "r²SCAN+rVV10 single point, 2 runs (66 atoms, 18 k-points, spin-polarised): 33 to 41 s each on 16 vCPUs (Intel Xeon).", "r²SCAN+rVV10 relaxation, 4 runs (66 atoms): from 12 s (12 k-points, 9 steps) to 56 s (18 k-points, 16 steps) on 16 vCPUs, summing to 2.1 min.", "r²SCAN+rVV10 single point with band energies, 2 runs (66 atoms, 24 k-points): 30 s (bands at 60 k-points) and 40 s (bands at 104 k-points) on 16 vCPUs (Intel Xeon).", "Together these used 75 vCPU-minutes."]}}